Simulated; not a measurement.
{"material": "WNi₄ on O-terminated diamond(001)", "family": "contacts to diamond", "design": {"semiconductor": "diamond", "face": "(001)", "contact": "WNi4", "termination": "O"}, "name": "WNi₄ on O-terminated diamond(001)", "semiconductor": "diamond", "semiconductor_face": "(001)", "contact": "WNi4", "contact_structure": "relaxed from COD 1523560", "contact_space_group": "I4/m", "spin": "none, so any magnetic order is left out", "terminating_element": "O", "segregated_element": null, "method": "Periodic cells of alternating semiconductor and contact, each with two interfaces and its own orientation of the contact, which takes the strain. The learned potential PET-MAD chose each cell's endings and arrangement. Our DFT code then relaxed all but the semiconductor's middle in r²SCAN (PAW, 480 eV). A barrier joins r²SCAN's Fermi level to the bulk's HSE06 band edges through the electrostatic potential in that middle, with spin–orbit coupling in the valence edge. It and the interface energy are means of the cell's two interfaces. The interface energy is against the bulk semiconductor and the strained contact, whose strain energy is the learned potential's, at the chemical potentials given, which are in the middle of any range that is left free, and against the pure element for any added atoms. That with no reservoir has each cell at the potentials that favour it least, of those that the two crystals allow. A relaxation has settled once its forces are under 0.12 eV/Å and the next step promises under 0.03 eV, or once they are under 0.35 eV/Å and two steps have gained under 0.03 eV.", "check_against_measurements": {"summary": "This method failed its comparison with measurements on such contacts. Against published hole barriers of 38 contacts on bare or terminated diamond, it was 0.62 eV off (root mean square), and 0.31 eV too high on average. The difference between two contacts or terminations was 0.66 eV off, which ties with the 0.67 eV of predicting none. Compounds and interface energies are unchecked. That comparison came before terminated faces were made to keep their order, and a rerun of most of those cases was no better. The calculated gap is 5.30 eV, against a measured 5.47 (as quoted by Baumann and Nemanich, Journal of Applied Physics 83, 2072, 1998). So these values are this method's, and aren't known to be a real contact's.", "properties": {}}, "notes": ["with one cell, the barrier is that of the arrangement found, and another search could give a different one", "the interface energy includes the added atoms' binding, against their own gas or crystal, so it can be negative", "every interface is clean and at 0 K; the search lets the outer 3 to 4 Å of each crystal mix, which for a reactive metal can take up most or all of the contact, as that may be only 11 Å thick", "the search is short and can miss the lowest arrangement, and the barriers have no image lowering or band bending", "the k-mesh is shifted to leave out the zone's centre, so states at a band's very edge aren't sampled; a negative barrier means that the Fermi level lies in the band, and its size is rough", "VASP supplied the band edges' small steps from the k-mesh to the true extrema, and the spin–orbit shift", "each face has one terminating atom for each of its outer atoms, and the search favoured arrangements that keep that layer on it under the contact"], "electron_barrier_eV": 3.76, "hole_barrier_eV": 1.53, "hse06_band_gap_eV": 5.3, "interface_energy_J_per_m2": -0.96, "interface_energy_with_no_reservoir_J_per_m2": -0.96, "values_are": "means over the cells", "cells_without_a_result": 0, "barrier_standard_error_eV": 0.52, "barrier_standard_error_is": "from the 0.52 eV by which such a contact's cells usually scatter", "chemical_potentials_against_the_elements_eV": {"C": 0.0, "W": -0.15, "Ni": -0.04}, "cells": [{"contact_face": "(001)", "contact_strains_percent": [-0.9, -0.9], "area_angstrom2": 31.7, "formula": "C95Ni32O10W8", "electron_barrier_eV": 3.76, "hole_barrier_eV": 1.53, "interface_energy_J_per_m2": -0.96, "k_mesh": [6, 6, 1], "largest_force_eV_per_angstrom": 0.26, "relaxation_settled": true, "thickest_mixed_layer_angstrom": 0.0, "contact_atoms": 40, "contact_atoms_over_3.6_angstrom_from_the_semiconductors": 30, "structure_from_the_learned_potential": {"lattice_angstrom": [[-5.035, -2.518, 0.0], [2.518, -5.035, 0.0], [-1.232, 1.26, 33.962]], "species": ["W", "Ni", "Ni", "Ni", "Ni", "W", "Ni", "Ni", "Ni", "Ni", "O", "O", "O", "O", "O", "C", "C", "C", "C", "C", "C", "C", "C", "C", "C", "C", "C", "C", "C", "C", "C", "C", "C", "C", "C", "C", "C", "C", "C", "C", "C", "C", "C", "C", "C", "C", "C", "C", "C", "C", "C", "C", "C", "C", "C", "C", "C", "C", "C", "C", "C", "C", "C", "C", "C", "C", "C", "C", "C", "C", "C", "C", "C", "C", "C", "C", "C", "C", "C", "C", "C", "C", "C", "C", "C", "C", "C", "C", "C", "C", "C", "C", "C", "C", "C", "C", "C", "C", "C", "C", "C", "C", "C", "C", "C", "C", "C", "C", "C", "C", "O", "O", "O", "O", "O", "Ni", "Ni", "Ni", "Ni", "W", "Ni", "Ni", "Ni", "Ni", "W", "W", "Ni", "Ni", "Ni", "Ni", "W", "Ni", "Ni", "Ni", "Ni", "W", "Ni", "Ni", "Ni", "Ni", "W", "Ni", "Ni", "Ni", "Ni"], "cartesian_positions_angstrom": [[-2.528, -3.764, -11.663], [-2.515, -6.266, -11.637], [-0.002, -1.282, -11.629], [-0.031, -6.29, -11.63], [-0.026, -3.742, -11.627], [1.251, -5.029, -9.949], [-3.79, -2.521, -9.912], [-1.268, -5.004, -9.864], [-1.282, -2.474, -9.848], [1.255, -2.573, -9.8], [-2.531, -5.026, -8.388], [2.454, -5.036, -8.385], [0.001, -2.526, -8.378], [0.074, -5.065, -8.377], [-2.581, -2.505, -8.295], [-2.938, -5.029, -7.101], [0.395, -2.503, -7.083], [-2.532, -2.519, -7.066], [2.104, -5.038, -7.056], [0.437, -5.051, -7.06], [-2.573, -3.782, -6.256], [-2.472, -1.26, -6.248], [-2.593, -6.283, -6.242], [0.085, -3.785, -6.247], [-0.003, -1.254, -6.226], [-1.271, -6.276, -5.387], [-1.243, -3.791, -5.405], [-3.796, -3.731, -5.315], [-1.25, -1.313, -5.311], [1.26, -3.771, -5.28], [-1.259, -5.026, -4.482], [-3.781, -2.499, -4.454], [-1.254, -2.544, -4.455], [-3.78, -5.026, -4.43], [1.263, -5.046, -4.431], [0.0, -5.036, -3.561], [0.0, -2.518, -3.561], [0.0, 0.0, -3.561], [-2.518, -5.036, -3.561], [-2.518, -2.518, -3.561], [0.0, -3.777, -2.67], [0.0, -1.259, -2.67], [-2.518, -6.294, -2.67], [-2.518, -3.777, -2.67], [-2.518, -1.259, -2.67], [-1.259, -1.259, -1.78], [1.259, -3.777, -1.78], [-3.777, -3.777, -1.78], [-1.259, -6.294, -1.78], [-1.259, -3.777, -1.78], [1.259, -5.036, -0.89], [1.259, -2.518, -0.89], [-3.777, -2.518, -0.89], [-1.259, -5.036, -0.89], [-1.259, -2.518, -0.89], [0.0, -2.518, 0.0], [0.0, 0.0, 0.0], [-2.518, -5.036, 0.0], [-2.518, -2.518, 0.0], [0.0, -5.036, 0.0], [0.0, -1.259, 0.89], [-2.518, -6.294, 0.89], [-2.518, -3.777, 0.89], [-2.518, -1.259, 0.89], [0.0, -3.777, 0.89], [1.259, -3.777, 1.78], [-3.777, -3.777, 1.78], [-1.259, -6.294, 1.78], [-1.259, -3.777, 1.78], [-1.259, -1.259, 1.78], [1.259, -2.518, 2.67], [-3.777, -2.518, 2.67], [-1.259, -5.036, 2.67], [-1.259, -2.518, 2.67], [1.259, -5.036, 2.67], [2.518, -5.036, 3.561], [-2.518, -5.036, 3.561], [-2.518, -2.518, 3.561], [0.0, -5.036, 3.561], [0.0, -2.518, 3.561], [-0.005, -1.259, 4.445], [-2.512, -3.779, 4.449], [-0.008, -6.293, 4.448], [0.002, -3.777, 4.452], [-2.521, -6.293, 4.452], [-1.268, -1.256, 5.33], [-3.774, -3.777, 5.328], [-1.249, -3.776, 5.346], [-1.27, -6.289, 5.347], [1.258, -3.777, 5.345], [-3.788, -2.522, 6.207], [-1.247, -2.511, 6.206], [1.234, -5.039, 6.233], [-3.759, -5.029, 6.233], [-1.262, -5.032, 6.267], [-2.513, -2.519, 7.055], [0.044, -2.499, 7.097], [2.464, -5.052, 7.092], [-0.017, -5.046, 7.179], [-2.506, -5.019, 7.176], [-0.005, -1.256, 8.011], [-2.51, -3.694, 8.025], [-2.523, -1.34, 8.021], [-2.523, -6.346, 8.026], [-0.004, -3.721, 8.037], [-1.272, -6.735, 8.83], [-3.788, -3.361, 8.832], [1.256, -3.762, 8.846], [-1.251, -1.657, 8.868], [-1.25, -3.351, 8.879], [1.263, -3.716, 10.071], [-1.283, -6.369, 10.148], [-3.782, -3.71, 10.162], [-1.271, -1.25, 10.16], [-1.248, -3.761, 10.166], [-1.312, -2.51, 11.576], [1.307, -5.008, 11.626], [-1.221, -5.021, 11.638], [-3.776, -5.018, 11.688], [-3.767, -2.505, 11.723], [0.039, -6.267, 13.403], [-2.509, -6.261, 13.405], [-0.02, -1.255, 13.407], [-2.487, -3.778, 13.412], [0.017, -3.764, 13.437], [-3.76, -2.502, 15.194], [-1.255, -2.496, 15.199], [1.282, -5.026, 15.198], [-3.755, -5.008, 15.2], [-1.252, -5.031, 15.204], [0.014, -3.761, 16.982], [-2.509, -6.273, 16.978], [-2.499, -3.771, 16.979], [0.022, -6.275, 16.979], [0.006, -1.248, 16.978], [-3.763, -2.504, 18.755], [-1.249, -2.496, 18.76], [1.276, -5.031, 18.761], [-3.755, -5.016, 18.76], [-1.252, -5.026, 18.76], [0.015, -3.762, 20.543], [-2.515, -6.275, 20.538], [-2.492, -3.772, 20.534], [0.018, -6.272, 20.541], [0.007, -1.255, 20.539]]}, "structure_relaxed_in_r2scan": {"lattice_angstrom": [[-5.035, -2.518, 0.0], [2.518, -5.035, 0.0], [-1.216, 1.261, 33.975]], "species": ["W", "Ni", "Ni", "Ni", "Ni", "W", "Ni", "Ni", "Ni", "Ni", "O", "O", "O", "O", "O", "C", "C", "C", "C", "C", "C", "C", "C", "C", "C", "C", "C", "C", "C", "C", "C", "C", "C", "C", "C", "C", "C", "C", "C", "C", "C", "C", "C", "C", "C", "C", "C", "C", "C", "C", "C", "C", "C", "C", "C", "C", "C", "C", "C", "C", "C", "C", "C", "C", "C", "C", "C", "C", "C", "C", "C", "C", "C", "C", "C", "C", "C", "C", "C", "C", "C", "C", "C", "C", "C", "C", "C", "C", "C", "C", "C", "C", "C", "C", "C", "C", "C", "C", "C", "C", "C", "C", "C", "C", "C", "C", "C", "C", "C", "C", "O", "O", "O", "O", "O", "Ni", "Ni", "Ni", "Ni", "W", "Ni", "Ni", "Ni", "Ni", "W", "W", "Ni", "Ni", "Ni", "Ni", "W", "Ni", "Ni", "Ni", "Ni", "W", "Ni", "Ni", "Ni", "Ni", "W", "Ni", "Ni", "Ni", "Ni"], "cartesian_positions_angstrom": [[-2.548, -3.763, -11.676], [-2.525, -6.279, -11.637], [-0.019, -1.27, -11.631], [-0.05, -6.275, -11.647], [-0.034, -3.726, -11.637], [1.218, -5.019, -9.933], [-3.797, -2.54, -9.872], [-1.267, -4.98, -9.905], [-1.318, -2.444, -9.858], [1.244, -2.602, -9.821], [-2.528, -5.028, -8.387], [2.44, -5.036, -8.39], [-0.029, -2.534, -8.381], [0.072, -5.056, -8.357], [-2.582, -2.509, -8.303], [-2.951, -5.022, -7.103], [0.393, -2.512, -7.095], [-2.532, -2.521, -7.07], [2.107, -5.041, -7.05], [0.445, -5.047, -7.046], [-2.569, -3.776, -6.26], [-2.47, -1.265, -6.249], [-2.593, -6.283, -6.247], [0.08, -3.777, -6.242], [-0.003, -1.265, -6.235], [-1.273, -6.272, -5.392], [-1.245, -3.795, -5.401], [-3.793, -3.729, -5.32], [-1.245, -1.312, -5.315], [1.26, -3.774, -5.274], [-1.26, -5.031, -4.482], [-3.78, -2.495, -4.457], [-1.256, -2.541, -4.456], [-3.779, -5.024, -4.432], [1.263, -5.05, -4.428], [0.0, -5.036, -3.561], [0.0, -2.518, -3.561], [0.0, 0.0, -3.561], [-2.518, -5.036, -3.561], [-2.518, -2.518, -3.561], [0.0, -3.777, -2.67], [0.0, -1.259, -2.67], [-2.518, -6.294, -2.67], [-2.518, -3.777, -2.67], [-2.518, -1.259, -2.67], [-1.259, -1.259, -1.78], [1.259, -3.777, -1.78], [-3.777, -3.777, -1.78], [-1.259, -6.294, -1.78], [-1.259, -3.777, -1.78], [1.259, -5.036, -0.89], [1.259, -2.518, -0.89], [-3.777, -2.518, -0.89], [-1.259, -5.036, -0.89], [-1.259, -2.518, -0.89], [0.0, -2.518, 0.0], [0.0, 0.0, 0.0], [-2.518, -5.036, 0.0], [-2.518, -2.518, 0.0], [0.0, -5.036, 0.0], [0.0, -1.259, 0.89], [-2.518, -6.294, 0.89], [-2.518, -3.777, 0.89], [-2.518, -1.259, 0.89], [0.0, -3.777, 0.89], [1.259, -3.777, 1.78], [-3.777, -3.777, 1.78], [-1.259, -6.294, 1.78], [-1.259, -3.777, 1.78], [-1.259, -1.259, 1.78], [1.259, -2.518, 2.67], [-3.777, -2.518, 2.67], [-1.259, -5.036, 2.67], [-1.259, -2.518, 2.67], [1.259, -5.036, 2.67], [2.518, -5.036, 3.561], [-2.518, -5.036, 3.561], [-2.518, -2.518, 3.561], [0.0, -5.036, 3.561], [0.0, -2.518, 3.561], [-0.007, -1.259, 4.447], [-2.513, -3.778, 4.449], [-0.007, -6.294, 4.449], [0.001, -3.778, 4.454], [-2.521, -6.293, 4.452], [-1.269, -1.262, 5.336], [-3.775, -3.776, 5.33], [-1.251, -3.781, 5.345], [-1.268, -6.291, 5.347], [1.258, -3.783, 5.348], [-3.792, -2.522, 6.208], [-1.244, -2.519, 6.215], [1.23, -5.045, 6.238], [-3.757, -5.033, 6.234], [-1.262, -5.034, 6.27], [-2.515, -2.521, 7.054], [0.05, -2.504, 7.105], [2.462, -5.056, 7.093], [-0.021, -5.05, 7.183], [-2.505, -5.022, 7.18], [-0.009, -1.261, 8.018], [-2.509, -3.702, 8.032], [-2.524, -1.338, 8.024], [-2.526, -6.348, 8.033], [-0.009, -3.728, 8.049], [-1.271, -6.743, 8.831], [-3.786, -3.367, 8.835], [1.252, -3.767, 8.852], [-1.259, -1.657, 8.877], [-1.253, -3.344, 8.891], [1.26, -3.717, 10.082], [-1.279, -6.37, 10.142], [-3.778, -3.703, 10.173], [-1.28, -1.235, 10.165], [-1.253, -3.772, 10.172], [-1.345, -2.509, 11.605], [1.33, -4.981, 11.64], [-1.205, -5.033, 11.689], [-3.801, -5.021, 11.654], [-3.762, -2.482, 11.717], [0.048, -6.266, 13.42], [-2.502, -6.251, 13.43], [-0.014, -1.246, 13.413], [-2.505, -3.776, 13.42], [0.011, -3.753, 13.459], [-3.762, -2.499, 15.211], [-1.248, -2.499, 15.206], [1.277, -5.013, 15.205], [-3.764, -5.012, 15.214], [-1.242, -5.016, 15.216], [0.017, -3.758, 17.003], [-2.5, -6.271, 16.99], [-2.505, -3.762, 16.99], [0.022, -6.279, 16.982], [0.008, -1.235, 16.984], [-3.761, -2.497, 18.754], [-1.24, -2.492, 18.774], [1.27, -5.023, 18.776], [-3.757, -5.018, 18.768], [-1.248, -5.014, 18.768], [0.016, -3.757, 20.546], [-2.505, -6.277, 20.542], [-2.501, -3.755, 20.543], [0.013, -6.271, 20.552], [0.016, -1.243, 20.551]]}}], "run_times": ["structure search with the learned potential PET-MAD, 2 runs (140 to 145 atoms): 1,147 to 1,193 s each on 16 vCPUs (Intel Xeon).", "r²SCAN relaxation in our DFT code (145 atoms): 97 s on 16 vCPUs (AMD EPYC).", "r²SCAN single point in our DFT code (145 atoms): 1,299 s on 16 vCPUs (Intel Xeon)."]}